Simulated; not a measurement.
{"series": "β-Hydride elimination from NHEt in M(NHEt)(NMe2)3, in the gas", "what_changes": "the central atom, M", "about": "These values are gathered from the members' own records, and the series may have further members that aren't given here. A pair of members is compared in the methods that have both. The methods disagree on it if two put it in opposite orders, each by more than any stated margin, and it's otherwise too close to tell if one is within that margin. Signs are counted likewise. A percentage is null where the mean size is within the margin. Agreement between methods doesn't show that they're right.", "quantities": [{"quantity": "the reaction's enthalpy at 298 K, in kJ/mol", "methods_and_checks": ["Single points, in Gaussian bases, on PBE0-D3(BJ) structures, with shared vibrational and spin–orbit terms. CCSD(T) is in a triple-zeta basis, with MP2's correction to quadruple zeta. A member may never have been made. The check that follows covers only the members that are marked as within it. On 16 measured enthalpies of reductive elimination (of H2, CH4, SiH4 or a halogen, mostly from groups 13 and 14), ωB97M-V is off by a mean of 11 kJ/mol (3.7%), and passes the marks that were set beforehand."], "members": [{"member": "Ti(NHEt)(NMe2)3", "ωB97M-V": 173.7, "PBE0-D3(BJ)": 189.2, "r²SCAN-D4": 185.6, "ωB97M(2)": 179.8, "CCSD(T)": 181.5}, {"member": "Zr(NHEt)(NMe2)3", "ωB97M-V": 175.9, "PBE0-D3(BJ)": 188.1, "r²SCAN-D4": 181.6, "ωB97M(2)": 178.9, "CCSD(T)": 177.8}, {"member": "Hf(NHEt)(NMe2)3", "ωB97M-V": 177.9, "PBE0-D3(BJ)": 189.0, "r²SCAN-D4": 183.4, "ωB97M(2)": 181.7, "CCSD(T)": 182.4}, {"member": "Si(NHEt)(NMe2)3", "ωB97M-V": 160.4, "PBE0-D3(BJ)": 165.5, "r²SCAN-D4": 159.1, "ωB97M(2)": 157.6, "CCSD(T)": 156.1}], "agreement": {"margin": 4.0, "all methods": {"on_each_member's_sign": {"agree": 4, "disagree": 0}, "on_each_pair's_order": {"agree": 3, "disagree": 0, "too_close_to_tell": 3}}, "PBE0-D3(BJ) against ωB97M-V": {"on_each_member's_sign": {"agree": 4, "disagree": 0}, "on_each_pair's_order": {"agree": 3, "disagree": 0, "too_close_to_tell": 3}, "mean_difference": 11.0, "mean_absolute_difference_as_percent_of_the_mean_size": 6.4, "mean_absolute_difference_in_changes_between_members_as_percent_of_their_mean_size": 59.0}, "r²SCAN-D4 against ωB97M-V": {"on_each_member's_sign": {"agree": 4, "disagree": 0}, "on_each_pair's_order": {"agree": 3, "disagree": 0, "too_close_to_tell": 3}, "mean_difference": 5.45, "mean_absolute_difference_as_percent_of_the_mean_size": 3.5, "mean_absolute_difference_in_changes_between_members_as_percent_of_their_mean_size": 72.8}, "ωB97M(2) against ωB97M-V": {"on_each_member's_sign": {"agree": 4, "disagree": 0}, "on_each_pair's_order": {"agree": 3, "disagree": 0, "too_close_to_tell": 3}, "mean_difference": 2.52, "mean_absolute_difference_as_percent_of_the_mean_size": 2.3, "mean_absolute_difference_in_changes_between_members_as_percent_of_their_mean_size": 50.3}, "CCSD(T) against ωB97M-V": {"on_each_member's_sign": {"agree": 4, "disagree": 0}, "on_each_pair's_order": {"agree": 3, "disagree": 0, "too_close_to_tell": 3}, "mean_difference": 2.48, "mean_absolute_difference_as_percent_of_the_mean_size": 2.7, "mean_absolute_difference_in_changes_between_members_as_percent_of_their_mean_size": 71.1}}}, {"quantity": "the saddle point's enthalpy over the separate reactants at 298 K, in kJ/mol", "methods_and_checks": ["Single points, in Gaussian bases, on PBE0-D3(BJ) structures, with shared vibrational and spin–orbit terms. CCSD(T) is in a triple-zeta basis, with MP2's correction to quadruple zeta. A member may never have been made. The check that follows covers only the members that are marked as within it. A check on 9 measured activation energies (of β-hydride elimination from alkyls of B, Al and Ga, and of the decay of SiH4, Si2H6 and GeH4) missed its marks, as only 5 gave a saddle in PBE0. With ωB97M-V added for such saddles, 9 of the same cases give one, and ωB97M-V is off by a mean of 10 kJ/mol (6.3%), and most on Si2H6, whose saddle lies under its products. Its changes between like molecules are 83% off, and too few are clear for a verdict."], "members": [{"member": "Ti(NHEt)(NMe2)3", "note": "In enthalpy the saddle lies below the separate products, so parting those takes more than this barrier.", "ωB97M-V": 171.9, "PBE0-D3(BJ)": 184.0, "r²SCAN-D4": 179.0, "ωB97M(2)": 175.3, "CCSD(T)": 173.6}, {"member": "Zr(NHEt)(NMe2)3", "note": "In enthalpy the saddle lies below the separate products, so parting those takes more than this barrier.", "ωB97M-V": 157.1, "PBE0-D3(BJ)": 163.9, "r²SCAN-D4": 155.0, "ωB97M(2)": 160.2, "CCSD(T)": 158.9}, {"member": "Hf(NHEt)(NMe2)3", "note": "In enthalpy the saddle lies below the separate products, so parting those takes more than this barrier.", "ωB97M-V": 153.4, "PBE0-D3(BJ)": 163.2, "r²SCAN-D4": 154.3, "ωB97M(2)": 156.3, "CCSD(T)": 158.8}, {"member": "Si(NHEt)(NMe2)3", "ωB97M-V": 319.7, "PBE0-D3(BJ)": 308.8, "r²SCAN-D4": 297.1, "ωB97M(2)": 319.6, "CCSD(T)": 320.8}], "agreement": {"margin": 4.0, "all methods": {"on_each_member's_sign": {"agree": 4, "disagree": 0}, "on_each_pair's_order": {"agree": 5, "disagree": 0, "too_close_to_tell": 1}}, "PBE0-D3(BJ) against ωB97M-V": {"on_each_member's_sign": {"agree": 4, "disagree": 0}, "on_each_pair's_order": {"agree": 5, "disagree": 0, "too_close_to_tell": 1}, "mean_difference": 4.45, "mean_absolute_difference_as_percent_of_the_mean_size": 4.9, "mean_absolute_difference_in_changes_between_members_as_percent_of_their_mean_size": 14.0}, "r²SCAN-D4 against ωB97M-V": {"on_each_member's_sign": {"agree": 4, "disagree": 0}, "on_each_pair's_order": {"agree": 5, "disagree": 0, "too_close_to_tell": 1}, "mean_difference": -4.17, "mean_absolute_difference_as_percent_of_the_mean_size": 4.1, "mean_absolute_difference_in_changes_between_members_as_percent_of_their_mean_size": 17.9}, "ωB97M(2) against ωB97M-V": {"on_each_member's_sign": {"agree": 4, "disagree": 0}, "on_each_pair's_order": {"agree": 5, "disagree": 0, "too_close_to_tell": 1}, "mean_difference": 2.33, "mean_absolute_difference_as_percent_of_the_mean_size": 1.2, "mean_absolute_difference_in_changes_between_members_as_percent_of_their_mean_size": 2.1}, "CCSD(T) against ωB97M-V": {"on_each_member's_sign": {"agree": 4, "disagree": 0}, "on_each_pair's_order": {"agree": 5, "disagree": 0, "too_close_to_tell": 1}, "mean_difference": 2.5, "mean_absolute_difference_as_percent_of_the_mean_size": 1.2, "mean_absolute_difference_in_changes_between_members_as_percent_of_their_mean_size": 2.5}}}]}